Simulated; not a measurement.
{"material": "amorphous Be₀.₈Ti₀.₂O₁.₂ on InGaAs₂", "family": "amorphous insulators on silicon, germanium and other cubic channels", "design": {"channel": "InGaAs2", "host": "Be", "guest": "Ti", "share": 0.2, "nitrogen": 0}, "what": "one periodic stack of amorphous Be₀.₈Ti₀.₂O₁.₂ and InGaAs₂(001), with two interfaces", "formula": "Be68Ga24In24Ti17As40O114", "method": "A stack is periodic, with two abrupt interfaces on InGaAs₂(001), and has no native oxide, interlayer, hydrogen or fixed charge. Both of the channel's faces end in Ga and In. The insulator has just enough extra anions to take the electrons of the faces' cut bonds. The channel is an unstrained, ordered cell of eight atoms, and not a random alloy. The insulator was melted and quenched between the faces by the learned potential PET-MAD, with every mass set to 25 u, under restraints that keep the channel whole, its back bonds free of anions, the anions apart and the film unpolarised. Then r²SCAN relaxed it for up to about eight steps at one k-point, with the channel's inner planes held, and lined up the two sides by the potentials at their atoms. The insulator's edges are medians over 6 cells of the glass alone, which PET-MAD quenched and r²SCAN relaxed. They are from PBE0 with 1/ε∞ of exact exchange, in one snapshot of PET-MAD's zero-point and 300 K vibrations. The channel's edges are HSE06's at r²SCAN's lattice, with the valence edge raised as spin–orbit coupling raises r²SCAN's. The code is our DFT code, but for the channel's lattice and spin–orbit shift and the glass's ε∞, which are VASP's.", "check_against_measurements": {"summary": "This method failed its check, against internal photoemission from one group on 12 channels and photoemission from seven groups on silicon. Between channels, a change in the insulator's conduction edge over the channel's valence edge was 0.68 eV off (root mean square), where 0.5 was allowed and predicting no change gives 0.70. A change of insulator was 0.69 eV off for electrons, against 0.64, and 0.87 for holes, against 0.92. Without silica, both were about twice as far off as predicting no change. Against internal photoemission, the conduction edges of insulators other than silica lay 0.5 eV too low on silicon, on average, and 0.5 eV too high on germanium. Barriers for holes were 0.7 eV too high on average, and Al₂O₃'s and HfO₂'s on silicon 0.9 to 2.3 eV too high. Nine of the alloy channels weren't compared, SiGe among them. The channel's gap, which the barrier for electrons subtracts, is unchecked, as are the density, the permittivity and the bonds.", "properties": {}}, "caveats": ["The potential feels no long-range field, and it sets where the ions near the interface end up, and so the interface's dipole. Melting eight pairs again in r²SCAN moved their mean barriers by up to 0.7 eV, and the standard errors leave that out.", "A stack has a gap if r²SCAN gives it over 0.3 eV at its one k-point. The others are averaged in, and the mean is unsound if they are the majority.", "By our own rule, a cell is partly crystallised if its cations' strongest Bragg peak is over half a perfect crystal's. Glassy ones have 0.15 to 0.4 of it, and some lie between.", "The hybrid's gaps of these glasses can miss those of real films by about 2 eV either way. Silica's is 9.9 eV against a measured 8.9 (Afanas'ev and Stesmans, 2000)."], "this_stack": {"electron_barrier_ev": 2.37, "hole_barrier_ev": 3.233, "r2scan_gap_at_one_k_point_ev": 1.532}, "mean_of_all_stacks": {"electron_barrier_ev": 2.353, "hole_barrier_ev": 3.252, "percent_with_a_gap": 100.0}, "partly_crystallised": false, "strongest_bragg_peak_of_the_cations": 0.119, "mean_atom_of_the_channel_faces": {"bonds_to_insulator_anions": 2.312, "bonds_to_insulator_cations": 0.562, "bonds_along_the_face": 0.0, "share_with_under_four_bonds": 0.0}, "largest_force_left_ev_angstrom": 0.044, "quench_ps": 15.3, "structure_from_learned_potential": {"lattice_angstrom": [[11.782, 0.0, 0.0], [0.0, 11.782, 0.0], [0.0, 0.0, 31.271]], "sites_fractional": [["Ga", 0.0104, 0.0076, 0.4654], ["In", 0.2183, 0.2233, 0.4791], ["Ga", 0.9748, 0.4985, 0.4669], ["In", 0.2643, 0.7508, 0.4764], ["Ga", 0.4765, 0.9829, 0.4599], ["In", 0.7673, 0.2652, 0.4811], ["Ga", 0.5526, 0.516, 0.4665], ["In", 0.7428, 0.7483, 0.4724], ["As", 0.1145, 0.3749, 0.4287], ["As", 0.374, 0.1359, 0.4245], ["As", 0.1195, 0.8633, 0.4248], ["As", 0.3937, 0.6197, 0.4277], ["As", 0.6304, 0.3633, 0.423], ["As", 0.8883, 0.1392, 0.4253], ["As", 0.6204, 0.8763, 0.4215], ["As", 0.8805, 0.6348, 0.4217], ["Ga", 0.0022, 0.2547, 0.3769], ["In", 0.2474, 0.9983, 0.3775], ["Ga", 0.0031, 0.7523, 0.3755], ["In", 0.2536, 0.4998, 0.3796], ["Ga", 0.4995, 0.2518, 0.3768], ["In", 0.757, 0.0081, 0.3777], ["Ga", 0.5004, 0.7474, 0.3774], ["In", 0.751, 0.4999, 0.3755], ["As", 0.1151, 0.125, 0.3297], ["As", 0.385, 0.375, 0.3297], ["As", 0.1151, 0.625, 0.3297], ["As", 0.385, 0.875, 0.3297], ["As", 0.6151, 0.125, 0.3297], ["As", 0.885, 0.375, 0.3297], ["As", 0.6151, 0.625, 0.3297], ["As", 0.885, 0.875, 0.3297], ["Ga", 0.0, 0.0, 0.2826], ["In", 0.25, 0.25, 0.2826], ["Ga", 0.0, 0.5, 0.2826], ["In", 0.25, 0.75, 0.2826], ["Ga", 0.5, 0.0, 0.2826], ["In", 0.75, 0.25, 0.2826], ["Ga", 0.5, 0.5, 0.2826], ["In", 0.75, 0.75, 0.2826], ["As", 0.1151, 0.375, 0.2355], ["As", 0.385, 0.125, 0.2355], ["As", 0.1151, 0.875, 0.2355], ["As", 0.385, 0.625, 0.2355], ["As", 0.6151, 0.375, 0.2355], ["As", 0.885, 0.125, 0.2355], ["As", 0.6151, 0.875, 0.2355], ["As", 0.885, 0.625, 0.2355], ["Ga", 0.0, 0.25, 0.1884], ["In", 0.25, 0.0, 0.1884], ["Ga", 0.0, 0.75, 0.1884], ["In", 0.25, 0.5, 0.1884], ["Ga", 0.5, 0.25, 0.1884], ["In", 0.75, 0.0, 0.1884], ["Ga", 0.5, 0.75, 0.1884], ["In", 0.75, 0.5, 0.1884], ["As", 0.1151, 0.125, 0.1413], ["As", 0.385, 0.375, 0.1413], ["As", 0.1151, 0.625, 0.1413], ["As", 0.385, 0.875, 0.1413], ["As", 0.6151, 0.125, 0.1413], ["As", 0.885, 0.375, 0.1413], ["As", 0.6151, 0.625, 0.1413], ["As", 0.885, 0.875, 0.1413], ["Ga", 0.9905, 0.0071, 0.0952], ["In", 0.2454, 0.2564, 0.0951], ["Ga", 0.0013, 0.5005, 0.094], ["In", 0.2439, 0.7569, 0.0953], ["Ga", 0.508, 0.993, 0.0935], ["In", 0.7495, 0.25, 0.0911], ["Ga", 0.4993, 0.5045, 0.0952], ["In", 0.7473, 0.7517, 0.0914], ["As", 0.114, 0.3823, 0.0461], ["As", 0.3921, 0.128, 0.0534], ["As", 0.1115, 0.8859, 0.0481], ["As", 0.3779, 0.6318, 0.0507], ["As", 0.6186, 0.3936, 0.0465], ["As", 0.868, 0.1038, 0.0442], ["As", 0.6144, 0.8691, 0.0394], ["As", 0.8842, 0.6216, 0.0439], ["Ga", 0.0013, 0.2314, 0.0104], ["In", 0.2316, 0.0399, 0.009], ["Ga", 0.983, 0.7715, 0.0041], ["In", 0.2808, 0.4844, 0.0002], ["Ga", 0.4804, 0.2733, 0.0085], ["In", 0.7408, 0.95, 0.9742], ["Ga", 0.5083, 0.7166, 0.9951], ["In", 0.7464, 0.5178, 0.9878], ["O", 0.6983, 0.8347, 0.9188], ["O", 0.5217, 0.7985, 0.8575], ["Be", 0.2504, 0.1462, 0.7288], ["O", 0.5914, 0.0884, 0.592], ["Ti", 0.5236, 0.5593, 0.9238], ["O", 0.7839, 0.574, 0.7241], ["Ti", 0.3689, 0.77, 0.8933], ["O", 0.4639, 0.8462, 0.5683], ["O", 0.6763, 0.4454, 0.9299], ["O", 0.3551, 0.3294, 0.98], ["O", 0.2108, 0.6624, 0.5295], ["O", 0.5892, 0.8772, 0.6816], ["O", 0.0038, 0.4163, 0.8267], ["Be", 0.3866, 0.4345, 0.71], ["O", 0.99, 0.6201, 0.8739], ["O", 0.0236, 0.4882, 0.9376], ["O", 0.6388, 0.6546, 0.9675], ["O", 0.0479, 0.7357, 0.9492], ["Be", 0.9778, 0.7263, 0.8005], ["Be", 0.9858, 0.2149, 0.884], ["O", 0.2722, 0.7762, 0.6002], ["Ti", 0.263, 0.6631, 0.7058], ["O", 0.5449, 0.2677, 0.7606], ["Be", 0.4845, 0.3763, 0.7803], ["Be", 0.5245, 0.352, 0.5439], ["O", 0.4534, 0.4785, 0.7494], ["O", 0.5738, 0.2431, 0.9631], ["O", 0.662, 0.5454, 0.6482], ["O", 0.1254, 0.0794, 0.498], ["O", 0.6581, 0.0258, 0.8626], ["O", 0.9259, 0.6095, 0.7945], ["O", 0.4549, 0.3983, 0.5832], ["Be", 0.8641, 0.1866, 0.936], ["Be", 0.8388, 0.1564, 0.7355], ["O", 0.2206, 0.1535, 0.6811], ["O", 0.0141, 0.3433, 0.5617], ["O", 0.0821, 0.3055, 0.909], ["O", 0.303, 0.0751, 0.9488], ["Be", 0.9361, 0.5371, 0.8397], ["O", 0.3095, 0.5214, 0.6843], ["Ti", 0.1112, 0.2728, 0.5929], ["O", 0.2307, 0.6826, 0.7608], ["Be", 0.6272, 0.5595, 0.5412], ["Be", 0.0884, 0.6317, 0.547], ["O", 0.7422, 0.5727, 0.5693], ["Be", 0.9735, 0.9541, 0.7794], ["Ti", 0.8895, 0.3121, 0.8189], ["O", 0.0687, 0.8794, 0.5284], ["Be", 0.165, 0.7658, 0.9286], ["O", 0.3929, 0.1773, 0.6262], ["O", 0.9094, 0.2902, 0.9658], ["Be", 0.0939, 0.8342, 0.686], ["O", 0.7129, 0.8783, 0.7466], ["Be", 0.5024, 0.3392, 0.867], ["Be", 0.8954, 0.548, 0.6975], ["Be", 0.3565, 0.8759, 0.5954], ["Be", 0.7035, 0.1523, 0.579], ["O", 0.7345, 0.224, 0.8144], ["O", 0.961, 0.1118, 0.9166], ["Be", 0.9495, 0.4335, 0.5371], ["O", 0.4047, 0.9468, 0.8861], ["O", 0.5805, 0.6751, 0.7168], ["Be", 0.8854, 0.3449, 0.7305], ["Be", 0.9573, 0.5939, 0.9204], ["Be", 0.7505, 0.5249, 0.8929], ["O", 0.2142, 0.6813, 0.8959], ["O", 0.823, 0.2507, 0.6973], ["O", 0.3777, 0.8807, 0.4867], ["O", 0.2536, 0.859, 0.9307], ["O", 0.9399, 0.0391, 0.7416], ["O", 0.9332, 0.2403, 0.7605], ["Be", 0.8834, 0.7492, 0.6759], ["O", 0.6878, 0.1884, 0.5325], ["Be", 0.0178, 0.1451, 0.751], ["O", 0.1779, 0.5018, 0.8615], ["Ti", 0.7807, 0.5453, 0.7832], ["Ti", 0.4913, 0.0591, 0.6365], ["O", 0.0024, 0.1928, 0.8345], ["O", 0.0141, 0.0515, 0.6631], ["Be", 0.3102, 0.8891, 0.6763], ["O", 0.5845, 0.4402, 0.5187], ["O", 0.3673, 0.7793, 0.696], ["O", 0.569, 0.0091, 0.9453], ["O", 0.8811, 0.9733, 0.4992], ["Ti", 0.1599, 0.999, 0.5531], ["Be", 0.7123, 0.6997, 0.9258], ["O", 0.2026, 0.2901, 0.8246], ["O", 0.6022, 0.2631, 0.8822], ["Be", 0.5597, 0.1263, 0.5377], ["O", 0.2958, 0.0655, 0.8211], ["Ti", 0.582, 0.9229, 0.895], ["O", 0.6285, 0.6317, 0.4959], ["O", 0.1443, 0.1428, 0.7595], ["O", 0.7477, 0.1228, 0.9371], ["Be", 0.6552, 0.2102, 0.7731], ["O", 0.3023, 0.5515, 0.5973], ["O", 0.129, 0.171, 0.9813], ["Be", 0.1319, 0.3998, 0.8339], ["Be", 0.243, 0.4826, 0.6361], ["O", 0.9351, 0.6336, 0.6639], ["Be", 0.989, 0.3651, 0.9392], ["Be", 0.6636, 0.7893, 0.7139], ["Ti", 0.8651, 0.2764, 0.6425], ["O", 0.4524, 0.5527, 0.9729], ["O", 0.5259, 0.6043, 0.5757], ["O", 0.4058, 0.6059, 0.8847], ["Be", 0.6183, 0.1297, 0.9484], ["Be", 0.3194, 0.969, 0.9224], ["Be", 0.4276, 0.9278, 0.5321], ["Be", 0.0642, 0.8735, 0.843], ["Be", 0.1445, 0.7928, 0.603], ["O", 0.1884, 0.9279, 0.6903], ["O", 0.5281, 0.7222, 0.6385], ["O", 0.9635, 0.8473, 0.6902], ["O", 0.6223, 0.5407, 0.7946], ["O", 0.112, 0.5025, 0.644], ["Be", 0.0367, 0.0244, 0.8977], ["O", 0.8751, 0.3994, 0.4974], ["O", 0.898, 0.8697, 0.9678], ["O", 0.3824, 0.9462, 0.6401], ["Be", 0.3844, 0.0478, 0.7823], ["O", 0.3075, 0.9827, 0.5579], ["Be", 0.1445, 0.0478, 0.675], ["O", 0.4775, 0.4045, 0.9103], ["Be", 0.3054, 0.2464, 0.6628], ["O", 0.8095, 0.4873, 0.8484], ["O", 0.811, 0.3976, 0.6189], ["Be", 0.3588, 0.9515, 0.8372], ["O", 0.4472, 0.9429, 0.7969], ["Be", 0.7861, 0.8239, 0.7816], ["Ti", 0.1527, 0.1295, 0.8195], ["Be", 0.1322, 0.4451, 0.9107], ["Be", 0.756, 0.7035, 0.5682], ["Be", 0.9718, 0.8346, 0.929], ["Ti", 0.6028, 0.6745, 0.8292], ["O", 0.8521, 0.2632, 0.8816], ["O", 0.9535, 0.4326, 0.7025], ["O", 0.8305, 0.7605, 0.5319], ["O", 0.0989, 0.7493, 0.8246], ["Be", 0.277, 0.5587, 0.8926], ["O", 0.5536, 0.0992, 0.6868], ["O", 0.8248, 0.6081, 0.9292], ["Be", 0.6553, 0.7908, 0.6421], ["O", 0.0713, 0.6842, 0.5931], ["O", 0.9154, 0.8391, 0.7882], ["Be", 0.4557, 0.2183, 0.7267], ["Ti", 0.9187, 0.8875, 0.543], ["Ti", 0.7185, 0.1717, 0.8684], ["O", 0.2558, 0.4696, 0.9321], ["O", 0.5185, 0.0201, 0.5143], ["Be", 0.7453, 0.508, 0.6125], ["Be", 0.4972, 0.7598, 0.6849], ["Be", 0.1149, 0.6384, 0.8623], ["O", 0.2508, 0.334, 0.6244], ["Be", 0.355, 0.3669, 0.9305], ["O", 0.1413, 0.7137, 0.6746], ["Ti", 0.3631, 0.2715, 0.5805], ["Be", 0.4424, 0.8135, 0.808], ["O", 0.6475, 0.6233, 0.8858], ["Be", 0.4212, 0.5245, 0.5835], ["Be", 0.0397, 0.4151, 0.6661], ["O", 0.4593, 0.767, 0.9406], ["O", 0.1533, 0.0853, 0.885], ["O", 0.9001, 0.9642, 0.5952], ["Ti", 0.2034, 0.1851, 0.9252], ["O", 0.2363, 0.2622, 0.5456], ["O", 0.3127, 0.2715, 0.8965], ["O", 0.7976, 0.0014, 0.6737], ["O", 0.7488, 0.7454, 0.676], ["Be", 0.2216, 0.7501, 0.8022], ["Be", 0.5422, 0.7582, 0.5868], ["O", 0.4717, 0.232, 0.5388], ["O", 0.3718, 0.1247, 0.7443], ["O", 0.679, 0.7843, 0.593], ["O", 0.7156, 0.1141, 0.7474], ["Ti", 0.6743, 0.0014, 0.709], ["O", 0.0873, 0.118, 0.5863], ["O", 0.0214, 0.8953, 0.8898], ["O", 0.8024, 0.1567, 0.6109], ["O", 0.3121, 0.8127, 0.831], ["Be", 0.0573, 0.6255, 0.6413], ["Be", 0.0232, 0.0121, 0.6157], ["Be", 0.8278, 0.0342, 0.6268], ["Be", 0.6894, 0.616, 0.6904], ["Be", 0.9333, 0.9778, 0.6931], ["Be", 0.5721, 0.6078, 0.6236], ["O", 0.0111, 0.5461, 0.5229], ["O", 0.4311, 0.349, 0.8273], ["O", 0.4834, 0.6976, 0.7897], ["O", 0.1153, 0.9206, 0.6054], ["O", 0.8179, 0.3974, 0.7714], ["Be", 0.3186, 0.3021, 0.8461], ["O", 0.0701, 0.978, 0.8124], ["Be", 0.2647, 0.6637, 0.5764], ["O", 0.3844, 0.3059, 0.6983], ["Be", 0.5961, 0.337, 0.9278], ["Be", 0.5227, 0.5963, 0.7576], ["O", 0.0242, 0.2941, 0.6442], ["O", 0.7314, 0.7266, 0.8074]]}, "structure_after_r2scan": {"lattice_angstrom": [[11.782, 0.0, 0.0], [0.0, 11.782, 0.0], [0.0, 0.0, 31.271]], "sites_fractional": [["Ga", 0.0061, 0.005, 0.4638], ["In", 0.2144, 0.2176, 0.4789], ["Ga", 0.9722, 0.4939, 0.4663], ["In", 0.2583, 0.7479, 0.4769], ["Ga", 0.4726, 0.9784, 0.4591], ["In", 0.7607, 0.2638, 0.4805], ["Ga", 0.5489, 0.5127, 0.466], ["In", 0.74, 0.7437, 0.4726], ["As", 0.1132, 0.3717, 0.4286], ["As", 0.3724, 0.1345, 0.4247], ["As", 0.1166, 0.8611, 0.4246], ["As", 0.3915, 0.6191, 0.4281], ["As", 0.6264, 0.3613, 0.4222], ["As", 0.8859, 0.1394, 0.4252], ["As", 0.6189, 0.8727, 0.4216], ["As", 0.8802, 0.634, 0.422], ["Ga", 0.0015, 0.2536, 0.3767], ["In", 0.246, 0.9966, 0.3777], ["Ga", 0.0016, 0.7509, 0.3751], ["In", 0.2525, 0.4987, 0.3799], ["Ga", 0.4971, 0.2494, 0.3762], ["In", 0.7555, 0.0061, 0.3781], ["Ga", 0.4987, 0.7456, 0.3773], ["In", 0.7504, 0.4988, 0.376], ["As", 0.1151, 0.125, 0.3297], ["As", 0.385, 0.375, 0.3297], ["As", 0.1151, 0.625, 0.3297], ["As", 0.385, 0.875, 0.3297], ["As", 0.6151, 0.125, 0.3297], ["As", 0.885, 0.375, 0.3297], ["As", 0.6151, 0.625, 0.3297], ["As", 0.885, 0.875, 0.3297], ["Ga", 0.0, 0.0, 0.2826], ["In", 0.25, 0.25, 0.2826], ["Ga", 0.0, 0.5, 0.2826], ["In", 0.25, 0.75, 0.2826], ["Ga", 0.5, 0.0, 0.2826], ["In", 0.75, 0.25, 0.2826], ["Ga", 0.5, 0.5, 0.2826], ["In", 0.75, 0.75, 0.2826], ["As", 0.1151, 0.375, 0.2355], ["As", 0.385, 0.125, 0.2355], ["As", 0.1151, 0.875, 0.2355], ["As", 0.385, 0.625, 0.2355], ["As", 0.6151, 0.375, 0.2355], ["As", 0.885, 0.125, 0.2355], ["As", 0.6151, 0.875, 0.2355], ["As", 0.885, 0.625, 0.2355], ["Ga", 0.0, 0.25, 0.1884], ["In", 0.25, 0.0, 0.1884], ["Ga", 0.0, 0.75, 0.1884], ["In", 0.25, 0.5, 0.1884], ["Ga", 0.5, 0.25, 0.1884], ["In", 0.75, 0.0, 0.1884], ["Ga", 0.5, 0.75, 0.1884], ["In", 0.75, 0.5, 0.1884], ["As", 0.1151, 0.125, 0.1413], ["As", 0.385, 0.375, 0.1413], ["As", 0.1151, 0.625, 0.1413], ["As", 0.385, 0.875, 0.1413], ["As", 0.6151, 0.125, 0.1413], ["As", 0.885, 0.375, 0.1413], ["As", 0.6151, 0.625, 0.1413], ["As", 0.885, 0.875, 0.1413], ["Ga", 0.9904, 0.0057, 0.0948], ["In", 0.2447, 0.2567, 0.095], ["Ga", 1.0, 0.501, 0.0937], ["In", 0.2444, 0.7562, 0.0954], ["Ga", 0.5088, 0.9915, 0.0936], ["In", 0.7506, 0.2484, 0.091], ["Ga", 0.4992, 0.5044, 0.0948], ["In", 0.7472, 0.7509, 0.0908], ["As", 0.1114, 0.3805, 0.0454], ["As", 0.3921, 0.1268, 0.0538], ["As", 0.1118, 0.8847, 0.0478], ["As", 0.3759, 0.629, 0.0499], ["As", 0.6184, 0.391, 0.0461], ["As", 0.865, 0.0995, 0.0436], ["As", 0.6099, 0.8649, 0.0388], ["As", 0.8829, 0.6189, 0.0431], ["Ga", 0.9998, 0.2277, 0.0104], ["In", 0.2324, 0.0388, 0.0095], ["Ga", 0.9842, 0.7686, 0.0041], ["In", 0.2787, 0.4793, 0.9994], ["Ga", 0.4803, 0.2694, 0.0086], ["In", 0.7397, 0.941, 0.9741], ["Ga", 0.5043, 0.7093, 0.993], ["In", 0.7442, 0.511, 0.9874], ["O", 0.6961, 0.8256, 0.9189], ["O", 0.5181, 0.7888, 0.8557], ["Be", 0.2444, 0.1327, 0.7269], ["O", 0.5857, 0.0819, 0.5902], ["Ti", 0.522, 0.5463, 0.9227], ["O", 0.7778, 0.56, 0.7235], ["Ti", 0.3665, 0.7592, 0.8919], ["O", 0.4595, 0.8392, 0.5675], ["O", 0.6701, 0.4373, 0.9289], ["O", 0.354, 0.3242, 0.9803], ["O", 0.2082, 0.6535, 0.5295], ["O", 0.5831, 0.8639, 0.6826], ["O", 0.9957, 0.4024, 0.8265], ["Be", 0.3778, 0.4256, 0.7102], ["O", 0.9849, 0.608, 0.8726], ["O", 0.0183, 0.4763, 0.9362], ["O", 0.6359, 0.6464, 0.967], ["O", 0.0498, 0.7313, 0.9498], ["Be", 0.9742, 0.7121, 0.7998], ["Be", 0.9796, 0.2036, 0.8824], ["O", 0.2668, 0.7696, 0.5995], ["Ti", 0.2573, 0.6533, 0.7055], ["O", 0.5379, 0.2582, 0.7607], ["Be", 0.4787, 0.368, 0.7808], ["Be", 0.5184, 0.3451, 0.5429], ["O", 0.4456, 0.4686, 0.7495], ["O", 0.5725, 0.235, 0.9631], ["O", 0.6543, 0.534, 0.6476], ["O", 0.1215, 0.0727, 0.4974], ["O", 0.6526, 0.0158, 0.8634], ["O", 0.9222, 0.5956, 0.793], ["O", 0.4504, 0.3912, 0.5825], ["Be", 0.8623, 0.1727, 0.9373], ["Be", 0.832, 0.146, 0.7337], ["O", 0.2145, 0.1422, 0.6794], ["O", 0.0046, 0.332, 0.5609], ["O", 0.0766, 0.2944, 0.9069], ["O", 0.2966, 0.0638, 0.9478], ["Be", 0.9301, 0.5251, 0.8385], ["O", 0.3026, 0.5115, 0.6841], ["Ti", 0.1054, 0.2646, 0.5917], ["O", 0.2276, 0.6746, 0.7605], ["Be", 0.623, 0.5522, 0.5407], ["Be", 0.0854, 0.6233, 0.5469], ["O", 0.7368, 0.5645, 0.5694], ["Be", 0.9696, 0.9394, 0.7776], ["Ti", 0.8853, 0.294, 0.8169], ["O", 0.0692, 0.8699, 0.5275], ["Be", 0.165, 0.7536, 0.9282], ["O", 0.3888, 0.1711, 0.6259], ["O", 0.906, 0.2794, 0.9648], ["Be", 0.0881, 0.8228, 0.6855], ["O", 0.7097, 0.8657, 0.746], ["Be", 0.4956, 0.3257, 0.8672], ["Be", 0.8901, 0.5362, 0.6974], ["Be", 0.3511, 0.8693, 0.5943], ["Be", 0.6987, 0.1448, 0.5776], ["O", 0.7286, 0.2103, 0.8134], ["O", 0.9573, 0.1013, 0.9153], ["Be", 0.9458, 0.4256, 0.536], ["O", 0.4021, 0.9395, 0.8848], ["O", 0.5745, 0.6625, 0.7164], ["Be", 0.8815, 0.3334, 0.7296], ["Be", 0.949, 0.5781, 0.9182], ["Be", 0.7444, 0.5181, 0.8919], ["O", 0.2103, 0.6693, 0.8947], ["O", 0.8185, 0.2409, 0.6963], ["O", 0.3742, 0.8759, 0.4859], ["O", 0.2545, 0.846, 0.9292], ["O", 0.9348, 0.0245, 0.7403], ["O", 0.9285, 0.2257, 0.759], ["Be", 0.877, 0.7371, 0.6752], ["O", 0.6812, 0.1852, 0.5318], ["Be", 0.0126, 0.1301, 0.7493], ["O", 0.1725, 0.4891, 0.8605], ["Ti", 0.7747, 0.532, 0.7833], ["Ti", 0.486, 0.0505, 0.6345], ["O", 0.9982, 0.1775, 0.8331], ["O", 0.0072, 0.0423, 0.6617], ["Be", 0.304, 0.8785, 0.6749], ["O", 0.5789, 0.4342, 0.5179], ["O", 0.3611, 0.7691, 0.6947], ["O", 0.5648, 0.0008, 0.9456], ["O", 0.8804, 0.9606, 0.4972], ["Ti", 0.1557, 0.9922, 0.5519], ["Be", 0.7077, 0.6915, 0.9256], ["O", 0.1965, 0.2775, 0.824], ["O", 0.5972, 0.2526, 0.8819], ["Be", 0.5538, 0.1212, 0.5369], ["O", 0.2936, 0.0555, 0.8199], ["Ti", 0.5764, 0.9123, 0.8964], ["O", 0.6255, 0.6268, 0.4958], ["O", 0.1393, 0.1296, 0.758], ["O", 0.7443, 0.1144, 0.9358], ["Be", 0.6484, 0.1979, 0.7726], ["O", 0.2982, 0.544, 0.5975], ["O", 0.1266, 0.1663, 0.9805], ["Be", 0.1241, 0.3859, 0.8339], ["Be", 0.2371, 0.4735, 0.6357], ["O", 0.9288, 0.6216, 0.6635], ["Be", 0.9844, 0.353, 0.9375], ["Be", 0.658, 0.777, 0.7139], ["Ti", 0.8607, 0.2664, 0.6415], ["O", 0.4467, 0.5512, 0.9707], ["O", 0.5201, 0.5972, 0.5748], ["O", 0.4023, 0.5953, 0.8839], ["Be", 0.6156, 0.1208, 0.9485], ["Be", 0.3174, 0.9581, 0.9216], ["Be", 0.4243, 0.9217, 0.5312], ["Be", 0.0588, 0.8613, 0.8419], ["Be", 0.1388, 0.7865, 0.601], ["O", 0.1821, 0.9171, 0.6889], ["O", 0.5225, 0.7125, 0.638], ["O", 0.9579, 0.8358, 0.6885], ["O", 0.6154, 0.5282, 0.7944], ["O", 0.1058, 0.4926, 0.6427], ["Be", 0.0321, 0.0136, 0.896], ["O", 0.8708, 0.3958, 0.4961], ["O", 0.8982, 0.8643, 0.9673], ["O", 0.3768, 0.9379, 0.6393], ["Be", 0.3805, 0.0364, 0.7807], ["O", 0.3039, 0.9768, 0.5575], ["Be", 0.1379, 0.0368, 0.673], ["O", 0.472, 0.393, 0.9101], ["Be", 0.2986, 0.2376, 0.6621], ["O", 0.8013, 0.4842, 0.8474], ["O", 0.8078, 0.3894, 0.6189], ["Be", 0.3571, 0.9426, 0.8363], ["O", 0.4438, 0.9325, 0.7953], ["Be", 0.7825, 0.8102, 0.7807], ["Ti", 0.1491, 0.1158, 0.818], ["Be", 0.128, 0.4343, 0.9097], ["Be", 0.7524, 0.6953, 0.5683], ["Be", 0.9718, 0.8262, 0.9288], ["Ti", 0.5972, 0.6635, 0.828], ["O", 0.8487, 0.2532, 0.8786], ["O", 0.9509, 0.4219, 0.7025], ["O", 0.8285, 0.7515, 0.5324], ["O", 0.0946, 0.7369, 0.8238], ["Be", 0.2737, 0.5471, 0.8915], ["O", 0.5543, 0.0854, 0.6835], ["O", 0.8195, 0.5982, 0.9282], ["Be", 0.6505, 0.7794, 0.6418], ["O", 0.0658, 0.6772, 0.5927], ["O", 0.9117, 0.8247, 0.7874], ["Be", 0.4444, 0.2133, 0.7282], ["Ti", 0.9182, 0.8779, 0.542], ["Ti", 0.7137, 0.16, 0.8682], ["O", 0.2512, 0.4592, 0.931], ["O", 0.5149, 0.0139, 0.5136], ["Be", 0.7397, 0.4985, 0.6124], ["Be", 0.4911, 0.749, 0.6845], ["Be", 0.1101, 0.6257, 0.8616], ["O", 0.2456, 0.3262, 0.6243], ["Be", 0.3498, 0.3565, 0.9305], ["O", 0.1351, 0.7024, 0.6746], ["Ti", 0.358, 0.2651, 0.5803], ["Be", 0.4398, 0.8038, 0.8073], ["O", 0.6414, 0.6157, 0.8854], ["Be", 0.4164, 0.517, 0.5829], ["Be", 0.0347, 0.4049, 0.6653], ["O", 0.4627, 0.7654, 0.9378], ["O", 0.1489, 0.073, 0.8833], ["O", 0.8952, 0.9564, 0.5935], ["Ti", 0.1966, 0.1731, 0.9242], ["O", 0.2302, 0.2562, 0.5456], ["O", 0.3073, 0.2608, 0.8964], ["O", 0.7922, 0.9899, 0.6721], ["O", 0.7427, 0.733, 0.6756], ["Be", 0.2176, 0.7407, 0.8021], ["Be", 0.5366, 0.75, 0.5862], ["O", 0.4639, 0.2258, 0.5374], ["O", 0.3665, 0.1123, 0.7424], ["O", 0.6739, 0.7761, 0.5928], ["O", 0.7095, 0.1038, 0.7459], ["Ti", 0.6691, 0.9885, 0.7078], ["O", 0.0806, 0.1101, 0.585], ["O", 0.0161, 0.8851, 0.8883], ["O", 0.7973, 0.1474, 0.6097], ["O", 0.3086, 0.8038, 0.8305], ["Be", 0.0515, 0.6159, 0.6406], ["Be", 0.017, 0.0044, 0.614], ["Be", 0.8221, 0.0246, 0.6253], ["Be", 0.6833, 0.6031, 0.6901], ["Be", 0.9272, 0.9661, 0.6914], ["Be", 0.5653, 0.5978, 0.623], ["O", 0.0093, 0.5374, 0.5228], ["O", 0.4245, 0.3378, 0.8274], ["O", 0.4784, 0.6873, 0.7888], ["O", 0.1096, 0.9138, 0.6043], ["O", 0.8141, 0.3839, 0.7709], ["Be", 0.3117, 0.29, 0.8459], ["O", 0.0662, 0.9645, 0.8106], ["Be", 0.2618, 0.6561, 0.5762], ["O", 0.3747, 0.297, 0.6988], ["Be", 0.5926, 0.3267, 0.9273], ["Be", 0.5164, 0.5859, 0.7568], ["O", 0.0196, 0.2845, 0.6435], ["O", 0.7271, 0.7121, 0.8058]]}, "definitions": "The barrier for holes is the channel's valence edge less the insulator's, and that for electrons is the insulator's conduction edge less the channel's. By our own rule, the glass's valence edge passes over one filled level for every 20 anions, which in oxides usually puts it 0.2 to 0.7 eV under the highest, and with nitrogen can put it further. Its conduction edge passes over up to as many empty levels that are spread over fewer than ten atoms.", "run_times": ["r²SCAN and HSE06 on the channel's crystal in our DFT code (8 atoms): 279 s on 16 vCPUs (AMD EPYC).", "melt, quench and vibrations of the glass with PET-MAD, 6 runs (132 atoms): 2,782 to 10,249 s each on 4 vCPUs (AMD EPYC).", "r²SCAN relaxation of the glass in our DFT code, 6 runs (132 atoms): 163 to 365 s each on 16 vCPUs (AMD EPYC, Intel Xeon).", "levels of the glass in our DFT code, once with HSE06 and twice with dielectric-dependent PBE0, 6 runs (132 atoms): 193 to 381 s each on 16 vCPUs (AMD EPYC).", "melt and quench of the insulator on the channel with PET-MAD, 10 runs (287 atoms): 1,102 to 2,551 s each on 16 vCPUs (AMD EPYC, Intel Xeon).", "r²SCAN relaxation of the stack in our DFT code, 10 runs (287 atoms): 243 to 424 s each on 16 vCPUs (AMD EPYC, Intel Xeon)."]}